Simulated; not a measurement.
{"formula": "CsRbCaBr4", "space_group": "I4mm", "property": "orbital make-up of the electronic states", "method": {"name": "r²SCAN+rVV10, with Löwdin's projections of the states", "program": "our DFT code", "known_error": "In our tests on 61 crystals, our DFT code and VASP agreed within 0.05 eV on a centre and 1 point on a share nine times in ten, but another choice of orbitals often changes a share by 10 to 60% of itself, and typically moves a centre by 0.1 eV, or by 0.3 for an early metal's d and 0.7 for a metal's p."}, "notes": ["Our DFT code projects the states on free atoms' orbitals, made orthogonal by Löwdin's method, and our own script averages over energy, so counts and shares are approximate.", "A shell's centre is the mean energy of the middle 80% of its filled states, over all its element's atoms, and its marks are the means around their 10% and 90% points. Its count includes its share of the bonds, so a formally empty shell has one too.", "Energies are from the valence-band top, and states are counted down to −17 eV. A shell may have gaps between its marks, so its centre is a mean and needn't be a level. Weight in a distant band can pull a mark far out, and the centre too.", "The shares of the highest filled and the lowest empty state are means over any states that are degenerate with them. Those within 0.3 eV can differ, since a flatter band nearby can outweigh that state.", "The empty d shell of Ca is projected on for the shares, and not for the counts.", "The empty d shell of Cs isn't projected on, so the other atoms' shares take in part of that weight.", "The d shell of Ca is wide enough to take in part of the neighbours' states, so its weight in the filled states can be too high.", "These states are calculated without spin–orbit coupling, which would split Br 4p, Cs 5p and Rb 4p.", "The remaining notes are on the crystal's structure and ground state.", "The gap of a halide in r²SCAN+rVV10 is typically 25 to 35% too narrow, by our tests."], "caution": "Some of these results are doubtful; see the notes after them.", "structure": {"cell": {"a": 5.592, "c": 17.548}, "sites": [["Cs", "2a", 0, 0, 0], ["Rb", "2a", 0, 0, 0.281], ["Ca", "2a", 0, 0, 0.64], ["Br", "2a", 0, 0, 0.4761], ["Br", "2a", 0, 0, 0.8027], ["Br", "4b", 0, 0.5, 0.1441]], "relaxed_in": "r²SCAN+rVV10", "starting_structure": "a calculated one from the Alexandria database"}, "values": {"filled_shells": {"Cs 5p": {"electrons_per_atom": 6.0, "centre_eV": -6.5, "lower_mark_eV": -6.5, "upper_mark_eV": -6.5}, "Rb 4p": {"electrons_per_atom": 6.0, "centre_eV": -9.29, "lower_mark_eV": -9.3, "upper_mark_eV": -9.3}, "Br 4p": {"electrons_per_atom": 5.8, "centre_eV": -0.93, "lower_mark_eV": -2.0, "upper_mark_eV": -0.2}}, "shares_within_0.3_eV_of_the_valence_band_top_percent": {"Br 4p": 98, "the rest": 1}, "shares_within_0.3_eV_of_the_conduction_band_bottom_percent": {"Br 4p": 2, "Ca 3d": 2, "the rest": 97}, "shares_of_the_highest_filled_state_percent": {"Br 4p": 100}, "shares_of_the_lowest_empty_state_percent": {"Ca 3d": 1, "the rest": 99}}, "ground_state": {"method": "r²SCAN+rVV10", "program": "our DFT code", "energy_above_hull_meV_per_atom": 27, "magnetic_order": "none"}, "notes_on_the_results": {"notes": ["The highest energy at which Cs 5p holds most of the states is −6.45 eV, and the next band begins 3.55 eV above that. The highest energy at which Rb 4p holds most of the states is −9.25 eV, and the next band begins 2.70 eV above that.", "The rest of the states lies in shells that aren't named, such as most elements' outer s, or in no orbital, as between the atoms. At the conduction-band bottom it is so large that the named shells are a poor description. Most metals' empty p shells aren't projected on, so their neighbours' counts and shares take in part of that weight."]}, "run_times": {"this_property": ["Our DFT code, r²SCAN+rVV10 single point with density of states, 2 runs (7 atoms, 5×5×5 k-mesh, 11×11×11 k-mesh for the density of states): 19 to 23 s each on 16 vCPUs.", "Of these, the runs added for the analysis of the shells (methods run: r²SCAN+rVV10) used 5.1 vCPU-minutes.", "Of these, the runs added for the analysis of the band edges (methods run: r²SCAN+rVV10) used 6.1 vCPU-minutes.", "A calculation may also rest on runs that weren't added for it."]}}